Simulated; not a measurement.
{"formula": "Ba4Pt3Au", "space_group": "Pmm2", "property": "Mössbauer parameters", "of": {"nucleus": "197Au"}, "method": {"name": "r²SCAN", "program": "dft", "known_error": "Those of linear gold(I) were 11 to 38% too small, and those of square-planar gold(III) up to 1.9 mm/s off, most of all where the measured one is near zero."}, "notes": ["Spin–orbit coupling is left out, which can move the gradients at and beside Pt and Au. In our tests it moved some heavy elements' by next to nothing, and Bi's in Bi₂Se₃ by over half.", "The line was fitted to shifts from −1.47 to +2.45 mm/s, so one outside that range may be further off."], "structure": {"cell": {"a": 4.381, "b": 4.745, "c": 11.753}, "sites": [["Ba", "1a", 0, 0, 0], ["Ba", "1b", 0, 0.5, 0.2876], ["Ba", "1c", 0.5, 0, 0.5054], ["Ba", "1d", 0.5, 0.5, 0.7679], ["Pt", "1a", 0, 0, 0.7206], ["Pt", "1b", 0, 0.5, 0.5609], ["Pt", "1c", 0.5, 0, 0.2138], ["Au", "1d", 0.5, 0.5, 0.0684]], "relaxed_in": "r²SCAN", "starting_structure": "a calculated one from the Alexandria database"}, "values": {"sites": {"Au": {"isomer_shift_mm_per_s": null, "quadrupole_splitting_mm_per_s": 2.16, "Vzz_1e21_V_per_m2": 19.9, "asymmetry": 0.39, "Vzz_axis": "along a"}}}, "ground_state": {"method": "r²SCAN", "program": "dft", "energy_above_hull_meV_per_atom": 22, "magnetic_order": "none"}, "notes_on_the_results": {"notes": ["The parameters are for atoms at rest. Velocities are for the γ ray of 77.3 keV. The splitting has the sign of eQVzz, for the ground level's tabulated quadrupole moment Q of +547 mb (Stone, IAEA, INDC(NDS)-0833, 2021).", "At Au the isomer shift comes out as +7.19 mm/s.", "By Löwdin's projections in the DFT code, Au's d orbitals hold 9.70 electrons, and dxy + dx²−y² − (dxz + dyz)/2 − dz² is 0.00, with z along the axis of Vzz. These counts move charge from anions to cations, so they compare only between sites with like neighbours, and to about 0.03 electron. A positive imbalance makes Vzz more positive, but uneven p orbitals, which aren't counted, often outweigh it.", "The isomer shift is against a source in Pt, from the density at the nucleus by a straight line that is fitted to the measured shifts of 12 sites. It misses those by nearly a fifth of their range, so the shift isn't given as a value."]}, "run_times": {"this_property": ["r²SCAN single point with electric field gradients (8 atoms, 1,560 k-points): 3.6 min on 4 vCPUs (Intel Xeon).", "r²SCAN single point with electric field gradients on a coarser k-mesh as a check (8 atoms, 792 k-points): 61 s on 4 vCPUs (Intel Xeon).", "r²SCAN single point (8 atoms, 336 k-points): 54 s on 4 vCPUs (AMD EPYC).", "Together these used 22 vCPU-minutes."]}}